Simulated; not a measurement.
{"formula": "CdReO4F", "space_group": "C2/m", "property": "relaxed structure and formation energy", "method": {"name": "r²SCAN", "program": "our DFT code", "known_error": "On oxides and halides in our tests, it missed measured formation enthalpies by 0.07 eV per atom and volumes by 1% on average. Its competing phases and elements may have used any of our builds. Put on one zero, their energies agreed within 0.13 meV per atom in nine of ten, but about one magnetic run in fifty ended in another state."}, "notes": ["The values with spin–orbit coupling rest on a further run, with no atom moved. All the others leave it out. In our tests on six compounds, our DFT code and VASP differed by 0.01 eV per atom on average in the coupling's effect on the formation energy.", "The hull is built from a list of measured and predicted phases of these elements, in the same method. Most of those were relaxed by a learned potential and then loosely by DFT, which in a few left the potential's cell as it was.", "In our tests the cohesive energies of 22 transition metals missed by 0.4 eV per atom on average, and a compound carries its elements' errors in proportion.", "A label such as O1 counts that element's sites, in the structure's order.", "The formation energy is relative to hcp Cd, hcp Re, O₂ molecules and F₂ molecules.", "Our list of phases has no other structure of this formula, so none was compared.", "The gap in r²SCAN is typically 20 to 30% too narrow, by our tests."], "structure": {"cell": {"a": 8.977, "b": 7.446, "c": 7.389, "beta": 109.11}, "sites": [["Cd", "4i", 0.1815, 0, 0.156], ["Re", "4i", 0.3552, 0, 0.7245], ["O", "4i", 0.2332, 0, 0.4891], ["O", "4i", 0.4508, 0, 0.2704], ["O", "8j", 0.173, 0.3096, 0.1573], ["F", "4i", 0.0632, 0, 0.8494]], "relaxed_in": "r²SCAN", "before_relaxation": {"source": "a calculated one from the Alexandria database", "space_group": "C2/m", "cell": {"a": 9.446, "b": 7.565, "c": 8.406, "beta": 115.02}, "sites": [["Cd", "4i", 0.1734, 0, 0.174], ["Re", "4i", 0.3634, 0, 0.7037], ["O", "4i", 0.2423, 0, 0.4777], ["O", "4i", 0.4404, 0, 0.2633], ["O", "8j", 0.1736, 0.3113, 0.1999], ["F", "4i", 0.078, 0, 0.8879]]}}, "values": {"formation_energy_eV_per_atom": -1.827, "energy_above_hull_meV_per_atom": 53, "cohesive_energy_eV_per_atom": 4.81, "band_gap_eV": 4.12, "gap_is_direct": false, "least_direct_gap_eV": 4.14, "density_g_per_cm3": 5.43, "volume_Å3_per_atom": 16.67, "magnetic_order": "none", "formation_energy_with_spin_orbit_eV_per_atom": -1.816, "band_gap_with_spin_orbit_eV": 4.08, "least_direct_gap_with_spin_orbit_eV": 4.11, "dimensions_of_bonding": 3, "is_polar": false, "nearest_neighbours_Å": {"Re–O": 1.73, "Cd–F": 2.16}, "neighbours": {"Cd": "2 F at 2.16 and 2.18 Å and 4 O (1 at 2.28, 2 at 2.31 and 1 at 2.35 Å) [CdF₂O₄ octahedron, angles 78 to 119°]", "Re": "4 O at 1.73 Å [ReO₄ tetrahedron]", "O1": "1 Re at 1.73 Å and 1 Cd at 2.35 Å (Re–O–Cd 154°)", "O2": "1 Re at 1.73 Å and 1 Cd at 2.28 Å (Re–O–Cd 161°)", "O3": "1 Re at 1.73 Å and 1 Cd at 2.31 Å (Re–O–Cd 146°)", "F": "2 Cd at 2.16 and 2.18 Å (100° apart)"}, "shortest_distances_of_other_pairs_Å": {"Cd–Cd": 3.32, "Cd–Re": 3.87}, "lowest_mixture_of_other_formulas": [{"formula": "CdRe2O8", "space_group": "P-3m1", "share_of_atoms": 0.786, "formation_energy_eV_per_atom": -1.712, "structure_is_by_analogy": true}, {"formula": "CdF2", "space_group": "Fm-3m", "share_of_atoms": 0.214, "formation_energy_eV_per_atom": -2.495, "structure_is_from": "the Materials Project"}], "energy_above_that_mixture_meV_per_atom": 53}, "notes_on_the_results": {"notes": ["DFT reaches this structure both by itself and after a learned potential has taken the relaxation's first steps. No distortion of lower symmetry was looked for, except any that an order of spins or orbitals brings, so the crystal may be unstable against one.", "Through its 4 O and 2 F, Cd shares an edge with 1 Cd, and corners with 4 Re. Through its 4 O, Re shares corners with 4 Cd.", "No moments survive from a start with parallel spins.", "The band gap is indirect, from the zone-boundary point k = (0, 0, 0.5) to a point near k = (0.47, 0, −0.1). The least direct gap lies at the zone-boundary point k = (0, 0, 0.5). Here k is in the reciprocal axes of the conventional cell."]}, "run_times": {"relaxation_and_ground_state": ["The learned potential PET-MAD, first guess at the structure, which DFT may not use (14 atoms): 12 s on 4 vCPUs (AMD EPYC).", "Our DFT code, r²SCAN single point, 3 runs (14 atoms): from 12 s (30 k-points) to 24 s (45 k-points, spin-polarised) on 4 vCPUs (Intel Xeon), summing to 52 s.", "Our DFT code, r²SCAN single point (14 atoms, 192 k-points): 9 s on 16 vCPUs (Intel Xeon).", "Our DFT code, r²SCAN relaxation (14 atoms, 45 k-points, 8 steps): 11 s on 16 vCPUs (Intel Xeon).", "Our DFT code, r²SCAN relaxation, 2 runs (14 atoms, 30 k-points): 6 s (2 steps) and 45 s (10 steps) on 4 vCPUs (Intel Xeon).", "Our DFT code, r²SCAN single point with band energies (14 atoms, 45 k-points, bands at 108 k-points): 14 s on 16 vCPUs (Intel Xeon).", "Our DFT code, r²SCAN single point with band energies, 2 runs (14 atoms, 45 k-points): 12 s (bands at 17 k-points) and 18 s (bands at 39 k-points) on 4 vCPUs (Intel Xeon).", "Our DFT code, r²SCAN+SOC single point with band energies (14 atoms, 30 k-points, bands at 11 k-points): 11 s on 16 vCPUs (Intel Xeon).", "Together these used 22 vCPU-minutes."]}}